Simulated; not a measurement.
{"formula": "C2H6KN4O4P", "space_group": "Fdd2", "property": "spin–orbit splittings at the band edges", "method": {"name": "r²SCAN with spin–orbit coupling", "program": "dft", "known_error": "In our tests on 11 semiconductors with no atom heavier than tellurium, r²SCAN's split-off energies were typically 5% under the measured ones (in Carrier and Wei, arXiv:cond-mat/0403409), while its gaps are usually too narrow, and its spin splittings have had only one test against measurement (Sakano et al., arXiv:1205.3005)."}, "notes": ["The bands, and so the gap, were made self-consistent with spin–orbit coupling, with no atom moved.", "Coordinates of k are in the reciprocal axes of the conventional cell.", "The remaining notes are on the crystal's structure and ground state.", "The gap in r²SCAN+rVV10 is typically 20 to 30% too narrow, by our tests."], "structure": {"cell": {"a": 10.336, "b": 12.542, "c": 10.842}, "sites": [["K", "8a", 0, 0, -0.0043], ["C", "16b", 0.0821, 0.1377, 0.7138], ["P", "8a", 0, 0, 0.3133], ["O", "16b", 0.0178, 0.3607, 0.28], ["O", "16b", 0.032, 0.1003, 0.245], ["N", "16b", 0.0981, 0.2987, 0.9497], ["N", "16b", 0.1219, 0.2288, 0.6562], ["H", "16b", 0.0281, 0.2941, 0.8848], ["H", "16b", 0.0669, 0.2939, 0.679], ["H", "16b", 0.1132, 0.4796, 0.2327]], "relaxed_in": "r²SCAN+rVV10", "starting_structure": "a calculated one from the Materials Project"}, "values": {"r²SCAN_gap_without_the_coupling_eV": 5.89, "r²SCAN_gap_with_the_coupling_eV": 5.89, "valence_top_at": "near k = (0, 0, 0.67)", "conduction_bottom_at": "zone-boundary point k = (0.5, 0.5, 0.5)", "valence_spin_splitting_meV": 0, "conduction_spin_splitting_meV": 0, "conduction_spin_splitting_coefficient_α_eV_Å": "under 0.05"}, "ground_state": {"method": "r²SCAN+rVV10", "program": "dft", "energy_above_hull_meV_per_atom": 30, "magnetic_order": "none"}, "notes_on_the_results": {"notes": ["Without the coupling, neither edge is a threefold level that lies clear of the other bands, so no split-off energy is given.", "Spins at the valence edge: the band's two branches lie within 1 meV of each other. The edge lies 0.193 Å⁻¹ from the zone-boundary point k = (0, 0, 1), where time reversal makes them meet, and 20 meV higher than the band there. That is more than the splitting, so the edge has been moved by something else, and no linear coefficient describes it.", "Spins at the conduction edge: the band's two branches lie within 1 meV of each other. Near the zone-boundary point k = (0.5, 0.5, 0.5) they have no splitting that is linear in k, or one with a coefficient under 0.05 eV Å."]}, "run_times": {"this_property": ["r²SCAN single point (36 atoms, 3×3×3 k-mesh): 21 s on 4 vCPUs (AMD EPYC).", "r²SCAN single point (36 atoms, 5×5×5 k-mesh): 23 s on 16 vCPUs (Intel Xeon).", "r²SCAN single point with band energies, 2 runs (36 atoms, 3×3×3 k-mesh): 16 s (bands at 53 k-points) and 19 s (bands at 60 k-points) on 16 vCPUs (AMD EPYC).", "r²SCAN+SOC single point with band energies (36 atoms, 3×3×3 k-mesh, with a search for the band edges over many further k-points): 71 s on 16 vCPUs (AMD EPYC).", "Together these used 36 vCPU-minutes."]}}